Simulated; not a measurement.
{"step": "SiBr3N(CH3)2* → N(CH3)2* + SiBr3*", "face": "HfSi(210)", "about": "Part of a network of reactions for the thermal atomic layer deposition of HfSi on itself. The slab was cut from the crystal at rev-vdW-DF2's lattice (a = 6.878, b = 3.778, c = 5.234 Å), and is 6.0 Å thick, with its lowest 42% of atoms held and Si outermost. In rev-vdW-DF2 it had the lowest surface energy of 39 endings of 9 low-index faces that aren't polar, each in its smallest cell, at chemical potentials midway between those of the film's equilibria with its two neighbouring solids. In rev-vdW-DF2's tests of this slab with Cl, CO and an adatom, a finer k-mesh than the energies' moved an energy of adsorption by up to 0.004 eV (0.2%), a wider cell (where the site was the same) by 0.009 eV (0.5%), and more held layers by 0.07 eV (4.1%), where the percentages are of those energies' mean size.", "method": "Plane-wave PAW DFT in our DFT code. rev-vdW-DF2 made the structures and vibrations, from starts that learned potentials proposed, and r²SCAN+rVV10, optB88-vdW and RPBE are single points on those structures. optB88-vdW is close kin to rev-vdW-DF2, so their agreement shows little, and RPBE has no dispersion, so it binds large fragments too weakly. A star marks what is adsorbed. Each fragment is alone in its cell on a clean face, where a film that grows is crowded and rough. Energies are electronic, with no zero-point energy unless they say so. The slab is Hf24Si24, with its lowest 20 atoms held, in a cell of 1.07 nm² by 25 Å, with a dipole correction. Its k-mesh is 2×2 shifted for structures and 3×3 for energies, which are extrapolated from a Gaussian smearing of 0.2 eV. Each energy had a search for lower electronic states. rev-vdW-DF2's also tested for a magnet, and the other methods have spin only where it found one. Wavenumbers are with the slab held still, so by the reduced mass the stretch of a bond to one of its atoms is too low, by up to about half where that atom is much the lighter. Reactants and products are each at their lowest found, and apart, from runs that aren't among those timed here. For a metal complex that any cycle doses, a whole silane, H2, O2, O3 and N2O, that is only among the forms in which it lands from the gas. Free molecules and solids were relaxed in rev-vdW-DF2 too, in cells and meshes of their own, and each method has one cutoff for them and the slab. Atoms count as bonded within 1.22 times the sum of their covalent radii plus 0.1 Å, and hollows of different stacking aren't told apart.", "search": "The learned potential PET-MAD began 36 scans and 80 guesses with the bonds half made, and refined the lowest. Another learned potential climbed from 32 copies of the lowest tops. DFT tried 2 of the lowest paths, and a lower one may exist. Moves between sites and conformers are taken to be faster than the step. One calculator jumped between all these structures, which is the likely cause of any warning on its trajectory's energy.", "known_errors": ["Against 15 barriers of small molecules on Ru, Rh, Ir and NiAl, derived from measurements (three are those of functionals that match molecular beams, one of them RPBE), the mean absolute error was 0.41 eV (46% of the mean size) in rev-vdW-DF2, 0.50 (55%) in r²SCAN+rVV10, 0.35 (39%) in optB88-vdW and 0.16 (18%) in RPBE. On average rev-vdW-DF2 put the 7 from the gas 0.56 eV (77%) too low, the 5 splittings on the surface 0.29 eV (31%) too low and the 3 recombinations 0.28 eV (22%) too high. In rev-vdW-DF2, 29 differences between them of over 0.2 eV (0.87 on average) were 58% off, and 86% had the right sign. So rev-vdW-DF2 missed our pass mark (0.2 eV and 25%, with differences under 50% off and 85% right in sign). RPBE met it. Trends between faces are barely tested. No measured case had a halogen, a precursor or a large ligand, or was on Mo or a silicide.", "A random 162 steps were searched again on PET-MAD alone, about three times as hard and from another seed. In rev-vdW-DF2 its top was over 0.1 eV lower (about 14% of a typical barrier) in 24, and that much higher in 11. Only 10 of the lower ones were converged saddles that lead to the products, and those were at most 0.5 eV lower.", "As a test of the program alone, VASP made r²SCAN+rVV10 single points on the same structures for 1099 steps of smaller fragments without spin. Its barriers differed from our DFT code's by a mean 0.004 eV (0.6% of their mean size), and by at most 0.03."], "outcome": "On the lowest proposed path DFT couldn't converge this step's saddle, so the barrier is only an estimate, which may be too high or too low. The top is no stationary point: DFT relaxed it with its reacting coordinates held where PET-MAD's path was highest, and with springs on any other bond within the adsorbate that was about to part. Its distances from the slab were held too, as a first relaxation slid away from that point or was otherwise unsound. ", "reaction_energy_eV": {"rev-vdW-DF2": -1.46, "r²SCAN+rVV10": -1.3, "optB88-vdW": -1.46, "RPBE": -1.3, "range": "0.16 eV, 12% of their mean size (0.16 eV without RPBE)", "signs": "agree"}, "in_rev-vdW-DF2": {"apart": {"SiBr3N(CH3)2*": "Br to 1 Hf", "SiBr3*": "Si to 1 Hf; Br to 1 Hf (×2)", "N(CH3)2*": "N to 1 Hf"}, "at_the_top": {"bonds_to_the_slab_Å": {"Br11–Hf(s)": [2.83], "Br12–Hf(s)": [3.03]}, "own_bonds_Å": {"C1–N5": 1.48, "N5–C6": 1.48, "N5–Si10": 1.79, "Si10–Br11": 2.27, "Si10–Br12": 2.26, "Si10–Br13": 2.24}, "bader_charge_e": -0.19, "bader_charges_e": {"C1": 0.28, "N5": -1.4, "C6": 0.29, "Si10": 2.49, "Br11": -0.65, "Br12": -0.65, "Br13": -0.64}, "work_function_eV": {"clean": 4.4, "with_it": 3.67}, "d_band_centre_of_the_bonded_atoms_when_clean_eV": 1.36, "largest_move_of_a_slab_atom_Å": 0.09, "wavenumbers_cm-1": "22 30 41 53 59 70 95 112 125 129 178 198 222 265 293 307 365 418 447 455 614 879 1011 1057 1085 1107 1203 1371 1394 1406 1425 1428 1443 2837 2900 2910 2965 3015 3034"}}, "notes": ["SiBr3N(CH3)2* is taken as it lands from the gas, with no full bond from its Si to the slab. A form with one may be much lower, and may be the one in which it lands on another face.", "In RPBE the reactant lies above the free molecule at this structure, so that method's rates here mean little."], "run_times": ["a search for a fragment's poses with the learned potential PET-MAD (61 atoms): 673 s on 16 vCPUs (Intel Xeon).", "a search for a step's saddles with the learned potential PET-MAD (61 atoms): 2,393 s on 16 vCPUs (AMD EPYC).", "rev-vdW-DF2 search for a saddle and its ends in our DFT code, with the learned potential PET-MAD choosing the steps (61 atoms): 3,985 s on 16 vCPUs (Intel Xeon).", "rev-vdW-DF2 relaxation of a slab in our DFT code (48 atoms): 69 s on 16 vCPUs (Intel Xeon).", "rev-vdW-DF2 single point on a slab in our DFT code, with a search for lower electronic states, 3 runs (48 to 61 atoms): 46 to 279 s each on 16 vCPUs (AMD EPYC).", "r²SCAN+rVV10 single point on a slab in our DFT code, with a search for lower electronic states, 2 runs (48 to 61 atoms): 94 to 279 s each on 16 vCPUs (AMD EPYC, Intel Xeon).", "optB88-vdW single point on a slab in our DFT code, with a search for lower electronic states, 2 runs (48 to 61 atoms): 55 to 74 s each on 16 vCPUs (Intel Xeon).", "RPBE single point on a slab in our DFT code, with a search for lower electronic states, 2 runs (48 to 61 atoms): 33 to 86 s each on 16 vCPUs (AMD EPYC, Intel Xeon).", "searches for saddles and their ends with a learned potential, and not DFT (61 atoms): 27 s on one shared H100.", "rev-vdW-DF2 relaxation of a held top in our DFT code, with the learned potential PET-MAD choosing the steps (61 atoms): 63 s on 16 vCPUs (Intel Xeon).", "rev-vdW-DF2 force constants of an adsorbate by finite differences in our DFT code, 3 runs (61 atoms): 257 to 580 s each on 16 vCPUs (AMD EPYC, Intel Xeon)."]}